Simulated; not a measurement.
{"formula": "Ba2Zn4InSi3", "space_group": "P-4m2", "property": "electric field gradients and quadrupole couplings", "method": {"name": "r²SCAN", "program": "dft", "known_error": "In our tests on 74 crystals, 83 quadrupole couplings of various elements lay typically 10% from the measured ones, and within 25% four times in five, though small ones can be far off."}, "notes": ["The gradients are for atoms at rest. Vzz is the tensor's principal value of largest size. A coupling is the size of eQVzz/h, for the isotope's tabulated quadrupole moment Q (Stone, IAEA, INDC(NDS)-0833, 2021). A site's number counts its element's sites in the structure's order.", "Spin–orbit coupling is left out, which can move the gradients at and beside In. In our tests it moved some heavy elements' by next to nothing, and Bi's in Bi₂Se₃ by over half."], "caution": "Some of these results are doubtful; see the notes after them.", "structure": {"cell": {"a": 4.463, "c": 10.848}, "sites": [["Ba", "2g", 0, 0.5, 0.2368], ["Zn", "1a", 0, 0, 0], ["Zn", "1b", 0.5, 0.5, 0], ["Zn", "2g", 0, 0.5, 0.6436], ["In", "1c", 0.5, 0.5, 0.5], ["Si", "1d", 0, 0, 0.5], ["Si", "2g", 0, 0.5, 0.8759]], "relaxed_in": "r²SCAN", "starting_structure": "a calculated one from the Alexandria database"}, "values": {"sites": {"Ba": {"Vzz_1e21_V_per_m2": 5.01, "asymmetry": 0.5, "isotope": "137Ba", "quadrupole_coupling_size_MHz": 28.6, "highest_NQR_line_MHz": 14.9}, "Zn1": {"Vzz_1e21_V_per_m2": -1.99, "asymmetry": 0.0, "isotope": "67Zn", "quadrupole_coupling_size_MHz": 5.87, "highest_NQR_line_MHz": 1.76}, "Zn2": {"Vzz_1e21_V_per_m2": -2.26, "asymmetry": 0.0, "isotope": "67Zn", "quadrupole_coupling_size_MHz": 6.68, "highest_NQR_line_MHz": 2.0}, "Zn3": {"Vzz_1e21_V_per_m2": -2.89, "asymmetry": 0.62, "isotope": "67Zn", "quadrupole_coupling_size_MHz": 8.52, "highest_NQR_line_MHz": 2.4}, "In": {"Vzz_1e21_V_per_m2": -18.4, "asymmetry": 0.0, "Vzz_axis": "along c", "isotope": "115In", "quadrupole_coupling_size_MHz": 344, "highest_NQR_line_MHz": 57.3}, "Si1": {"Vzz_1e21_V_per_m2": -4.22, "asymmetry": 0.0}, "Si2": {"Vzz_1e21_V_per_m2": 0.68, "asymmetry": 0.03}}}, "ground_state": {"method": "r²SCAN", "program": "dft", "energy_above_hull_meV_per_atom": 42, "magnetic_order": "none"}, "notes_on_the_results": {"notes": ["By Löwdin's projections, In's p orbital along the axis of Vzz holds 1.04 electrons, and the two across it 0.71 each on average. These counts move charge from anions to cations, so they compare only between sites with like neighbours, and to about 0.03 electron. In our tests such counts followed large changes of a gradient, but not always those of about 10%.", "At Ba, Zn1, Zn2, Zn3, Si1 and Si2, a coarser mesh of k-points may change the gradient by up to a quarter, or by 0.04 × 10²¹ V/m² where it is small."]}, "run_times": {"this_property": ["r²SCAN single point with electric field gradients (10 atoms, 1,960 k-points): 23 s on 16 vCPUs (AMD EPYC).", "r²SCAN single point with electric field gradients (10 atoms, 800 k-points): 42 s on 4 vCPUs (AMD EPYC).", "r²SCAN single point (10 atoms, 384 k-points): 30 s on 4 vCPUs (AMD EPYC).", "Together these used 11 vCPU-minutes."]}}